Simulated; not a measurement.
{"formula": "Mn2VO3(PO4)", "space_group": "Cm", "property": "piezoelectric response", "method": {"name": "r²SCAN+U (U = 1.7 eV on Mn and 1 eV on V), from the Berry phases and stresses of strained cells, the Born charges and the vibrations at Γ, at 0 K, with those charges from Berry phases, and with the electronic permittivity in HSE06, in its magnetic order", "program": "dft", "known_error": "In our tests of r²SCAN on three crystals like wurtzite, d₃₃ was 2 to 20% from the measured one, and a soft crystal's coefficients, or those whose electrons' and atoms' parts largely cancel, can be much further off; none of those tests was on a magnet."}, "notes": ["Perturbation theory here doesn't take r²SCAN with spin, so the electronic permittivity, on which k² and g rest in part, is HSE06's. In our tests HSE06's electronic permittivity was 5% below the measured one in MnO, and 7 to 25% below PBEsol+U's in four oxides.", "The coefficients are the independent ones of one domain, in Voigt's notation, with x along a and y in the plane of a and b. e is for a held strain, and d for a free crystal. Both change sign in the inverted crystal.", "The remaining notes are on the crystal's structure and ground state.", "In our tests on oxides of divalent Mn or Ni, the gap in r²SCAN with a U was mostly too narrow, by up to 1.8 eV.", "r²SCAN+U can choose the wrong magnetic order, or give one to a crystal that really has none."], "values": {"largest_longitudinal_e_C_per_m2": 2.22, "largest_longitudinal_d_pC_per_N": 61.1, "largest_shear_d_pC_per_N": 77.8, "size_of_hydrostatic_d_pC_per_N": 26.9, "largest_longitudinal_g_mV_m_per_N": 247, "largest_thickness_coupling_k2_percent": 32.6, "largest_shear_thickness_coupling_k2_percent": 37.9, "largest_clamped_film_e31f_C_per_m2": 2.44, "largest_harvesting_figure_GPa": 32.3, "e_C_per_m2": {"e11": 2.07, "e12": 0.06, "e13": 0.11, "e15": -0.38, "e24": -0.12, "e26": -0.02, "e31": -0.6, "e32": -0.17, "e33": 0.09, "e35": 0.07}, "d_pC_per_N": {"d11": 58.5, "d12": -8.5, "d13": -24.4, "d15": -16.5, "d24": -1.9, "d26": -0.5, "d31": -17.6, "d32": 0.2, "d33": 9.3, "d35": 4.7}, "elastic_constants_GPa": {"C11": 87.4, "C12": 70.3, "C13": 91.9, "C22": 152, "C23": 101, "C33": 177, "C44": 66.3, "C55": 50.3, "C66": 36.0, "C15": 12.8, "C25": 17.7, "C35": 6.3, "C46": 2.5}}, "structure": {"cell": {"a": 6.581, "b": 8.641, "c": 4.781, "beta": 102.82}, "sites": [["Mn", "4b", 0, 0.1919, 0], ["V", "2a", 0.2712, 0, 0.5934], ["P", "2a", 0.7306, 0, 0.4071], ["O", "2a", 0.1245, 0, 0.2522], ["O", "2a", 0.5298, 0, 0.5276], ["O", "2a", 0.9106, 0, 0.6767], ["O", "4b", 0.2325, 0.3537, 0.2259], ["O", "4b", 0.2649, 0.1647, 0.7868]], "relaxed_in": "r²SCAN+U (U = 1.7 eV on Mn and 1 eV on V)", "starting_structure": "a calculated one from the Materials Project"}, "ground_state": {"method": "r²SCAN+U", "program": "dft", "energy_above_hull_meV_per_atom": 0, "magnetic_order": "ferromagnetic"}, "notes_on_the_results": {"notes": ["The longitudinal e is largest in size along (x, y, z) = (−0.98, 0.00, 0.21), at −2.22 C/m². Of that, −0.07 comes from the electrons with the atoms held, and −2.15 from the atoms' shifts, to which the vibration at 307 cm⁻¹ (58% O and 36% V, by kinetic energy) gives −1.48.", "A plate's most nearly longitudinal thickness vibration has a coupling k² of up to 32.6%, with the plate's normal along (x, y, z) = (−0.99, 0.00, 0.13). Along it, the static permittivity with the cell held is 13.3, and the stiffness against stretching is 84 GPa. A shear thickness vibration's k² is up to 37.9%, with the normal along (x, y, z) = (−0.73, 0.00, 0.68). Its motion is along (x, y, z) = (0.77, 0.00, 0.64), with an e of 1.10 C/m² in size and a stiffness at zero field of 15.8 GPa. The static permittivity along that normal is 14.1.", "In a film that its substrate holds in the plane, the transverse coefficient e₃₁,f, which is the charge on its faces for a stretch in the plane, is up to 2.44 C/m² in size, with the film's normal along (x, y, z) = (−0.96, 0.00, 0.29). With that normal, e₃₁,f is +2.44 C/m² for a stretch along (x, y, z) = (0.29, 0.00, 0.96), against +1.71 for one across that. Of the +2.44, +0.08 comes from the electrons with the atoms held, and +2.36 from the atoms' shifts, to which the vibration at 307 cm⁻¹ (58% O and 36% V, by kinetic energy) gives +1.70. The harvesting figure e₃₁,f²/ε is up to 32.3 GPa, with the normal along (x, y, z) = (−0.97, 0.00, 0.23), where e₃₁,f is 2.42 C/m² in size and the film's relative permittivity is 20.5.", "In size, the largest longitudinal d is 61.1 pC/N, along (x, y, z) = (−0.99, 0.00, 0.15). The largest voltage coefficient g of a plate with electrodes on its faces, which is d over the free crystal's permittivity, both along its normal, is 247 mV m/N, along a. The largest shear coefficient of any cut is 77.8 pC/N in size, with the field along (x, y, z) = (−0.72, 0.00, 0.69), and the shear in a plane that contains the field. The hydrostatic coefficient, which is the polarisation that an equal pressure on all sides gives, is 26.9 pC/N in size.", "For comparison, the crystal was relaxed again and calculated wholly in PBEsol, with a U of 3.9 eV on Mn and 2.4 eV on V. Its volume there is 0.2% larger. Its gap on the k-mesh is then 1.72 eV. That gives a largest longitudinal e of 2.29 C/m² and d of 45.2 pC/N. That relaxation, and any run in PBEsol with phonons or Berry phases, count in this record's times, but not in its values."]}, "run_times": {"this_property": ["r²SCAN+U finite-difference Γ-point phonons with their ground state (11 atoms, 120 k-points, spin-polarised): 3.2 min on 16 vCPUs (AMD EPYC).", "r²SCAN+U single point with Berry-phase polarisation, 48 runs (11 atoms, spin-polarised): from 11 s to 26 s (both of those: 6×6×6 k-mesh) on 16 vCPUs, summing to 14 min.", "HSE06 single point (11 atoms, 36 k-points, spin-polarised): 29 s on 16 vCPUs (AMD EPYC).", "HSE06 DFPT permittivity and Born charges with their ground state (11 atoms, 36 k-points, further k-points of its own for the field's response, spin-polarised): 3.8 min on 16 vCPUs (AMD EPYC).", "PBEsol+U single point, 2 runs (11 atoms, spin-polarised): 13 s (80 k-points) and 28 s (288 k-points) on 4 vCPUs (AMD EPYC).", "PBEsol+U relaxation (11 atoms, 80 k-points, spin-polarised, 7 steps): 33 s on 4 vCPUs (AMD EPYC).", "PBEsol+U single point with band energies, 2 runs (11 atoms, 288 k-points, spin-polarised): 18 s (bands at 146 k-points) and 18 s (bands at 31 k-points) on 16 vCPUs (AMD EPYC).", "PBEsol+U single point with band energies (11 atoms, 288 k-points, bands at 10 k-points, spin-polarised): 28 s on 4 vCPUs (AMD EPYC).", "PBEsol+U DFPT Γ-point phonons, permittivity and Born charges with their ground state (11 atoms, 120 k-points, further k-points of its own for the field's response, spin-polarised): 68 s on 16 vCPUs (AMD EPYC).", "PBEsol+U single point with Berry-phase polarisation, 5 runs (11 atoms, 252 k-points, spin-polarised): 33 to 35 s each on 4 vCPUs (AMD EPYC), summing to 2.8 min.", "PBEsol+U single point with Berry-phase polarisation, 4 runs (11 atoms, 252 k-points, spin-polarised): 16 to 17 s each on 16 vCPUs (AMD EPYC), summing to 66 s.", "Together these used 6.8 vCPU-hours."]}}